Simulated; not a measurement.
{"film": "amorphous In–Ga–Zn oxide (In:Ga:Zn = 1:3:2)", "defect": "one added H", "method": "Plane-wave PAW DFT in VASP 6.6.1, with the potentials In_d, Ga_d_GW, Zn, O and H, at 450 eV, in a periodic amorphous cell of about 72 metal atoms, made self-consistent at the one k-point (¼, ¼, ¼). Each run begins with a rough one in PBEsol, which in a charged cell gives a BRMIX warning, as it starts from neutral atoms. Every run is a single point at a structure that r²SCAN relaxed in our DFT code, in a cell that a learned potential had quenched. A defect's structure is a minimum from a search about one site. It needn't be the lowest there, nor its charge the stable one. The cell has one defect for about 100 O, and a uniform background cancels any charge. Its O are matched to the perfect film's by the least movement, which also names any vacant site, and a distance from the defect is from the nearest of that site and its H. r²SCAN and LAK are meta-GGAs, and HSE06 is a screened hybrid. A shift is a core electron's binding energy, as XPS sees it, less its element's mean in the perfect cell. An initial-state shift has no hole, and is that of the depth of r²SCAN's 1s level, for the metals too. A shift with the hole comes from the cost in total energy of taking an electron from one atom's O 1s, In 3d, Ga 2p or Zn 2p shell and out of the cell, while the valence electrons relax, without spin, and the atoms and the other core electrons are held. That cost less the 1s level's depth is set against its mean over eight O, or two atoms of that metal, drawn at random from the perfect cell, and the difference is added to the initial-state shift. A defect's cell is aligned with the perfect one on the levels of the half of the atoms that lie furthest from the defect. The atoms described are any hydroxyl's O, the nearest metal to any H on metal and, where electrons are trapped, the nearby metal or pair of metals whose spheres gain most s electrons in r²SCAN. Beside an H, those must also match the metals that hold the electrons in our DFT code. If that leaves no O or no metal, the most changed one is added, which is that within 4 Å whose 1s level the defect moves most, up or down. In, Ga and Zn count as bonded to O within 2.65, 2.35 and 2.5 Å, and to H within 2.45, 2.2 and 2.25, and H to O within 1.3.", "film's_making": "The film is modelled by 8 cubic, periodic and stoichiometric cells of 168 atoms, with no surface and no hydrogen of their own. A learned potential cooled each from a melt, at 10 K/ps from 1,900 to 700 K, at no pressure. r²SCAN relaxed the cells to zero pressure, though a cube keeps a shear stress of about 1 GPa, and aged them: it put a vacancy (neutral, and +2) or a proton at each O, or a hydride beside each metal atom, relaxed, undid that and relaxed again, and kept any form that was over 0.04 eV lower with no O–O or metal–metal bond. A wider search can still find lower ones. A sputtered or ALD film isn't made so, and its structure may differ.", "known_errors": "An initial-state shift can have the wrong sign beside a defect: in our first 450 or so defects, r²SCAN's hole added 0.4 to 1.0 eV at a hydroxyl, and took 0.3 to 1.0 eV from a metal with trapped electrons, 0.2 ± 0.1 from a hydride's metal and 0.1 ± 0.2 from an O beside a vacancy. Beside a charged defect that was alone, with no free carriers, the shifts would be roughly 0.2 eV higher for each positive charge and lower for each negative one, which can be 100% of them, and that isn't added. The few drawn atoms leave the zero of the shifts with a hole unsure by about 0.04 eV, or 8% of a shift of 0.5 eV. In five defects' cells, a cutoff of 600 eV or four k-points moved r²SCAN's shifts by at most 0.01 eV, or 2% of their mean size. Between gases, such shifts were within about 5% of those of PySCF with all electrons, though each metal had only two or three gases. No larger cell was tried, and no second code has repeated a film.", "lab_check": "Against hydroxyls' measured O 1s shifts in eight crystalline hydroxides and oxyhydroxides, r²SCAN's were 14% (0.16 eV) off on average, mostly too small, which passes our bar of 25%. LAK's and HSE06's were 12% off. In amorphous InGaZnO₄, ZnGa₂O₄ and ZnAl₂O₄, seven separations of O 1s from a metal's line, less the same in that metal's own oxide, were 92% (0.23 eV) off in r²SCAN, which misses that bar, though the sources themselves scatter by 0.1 to 0.3 eV. The shifts of metal–metal bonds in GaSe and InSe had the right sign and were 33% too small, but are too few for a test. No shift at a vacancy or a hydride was checked.", "series": "XPS shifts: added H atoms in amorphous In–Ga–Zn oxide (In:Ga:Zn = 1:3:2)", "cell": {"name": "cell 6, site 142", "atoms_with_no_defect": "In12 Ga36 Zn24 O96", "side_Å": 12.77, "film's_density_g/cm³": 5.48}, "charge": "−1", "hydrogen_is": "a hydroxyl", "atoms_within_4_Å_of_the_defect_or_described_below,_by_their_numbers_in_this_cell,_xyz_in_Å": "H 168: 0.00 0.00 0.00; O 119: 0.86 -0.44 0.23; O 90: -1.51 0.40 -0.38; Ga 13: 0.83 -2.22 -0.75; Zn 49: 1.22 -0.26 2.22; Zn 68: -2.23 -0.60 1.12; Ga 40: -1.52 2.21 -0.04; O 141: -0.66 0.25 2.60; In 2: -1.31 0.14 -2.55; Ga 32: 2.84 -0.05 -0.43; O 148: -0.71 2.22 -2.16; Zn 57: -1.56 -2.64 -0.99; O 167: 0.01 3.19 0.46; O 137: 2.54 1.67 -1.13; O 105: 2.48 -1.62 -1.37; O 142: 3.05 0.02 1.42; O 116: -1.65 -2.39 1.78; O 109: 0.66 0.09 -3.57; Ga 28: 0.08 -3.02 2.03; Zn 64: 2.10 3.10 0.08; O 127: -3.33 -1.78 -0.24; O 85: -1.84 -1.89 -2.75; O 128: -2.32 2.52 1.68; O 81: 1.41 -3.55 0.66; O 121: 1.38 -2.11 2.99; In 0: 1.37 2.15 -2.99", "about_this_form": ["Its H is bonded as at charge +1, and metals nearby trap the two further electrons. Except in Ga-rich films with no In, such forms nearly always lie over their site's form at +1 in HSE06, even with the Fermi level at the conduction edge.", "The film doesn't go back once this defect is undone, so its changes include a lasting rearrangement."], "atoms": [{"line": "O 1s of atom 119", "is": "a hydroxyl's O", "neighbours_(and_how_many_O_each_metal_has)": "Ga at 2.02 Å (3 O), Zn at 2.03 Å (5 O), Ga at 2.12 Å (5 O); H at 0.997 Å", "from_the_defect_Å": 1.0, "in_the_perfect_film": "Ga at 1.83 Å (4 O), Ga at 1.87 Å (4 O), Zn at 2.01 Å (4 O)", "moved_from_there_Å": 1.95, "initial-state_shift_in_r²SCAN_eV": 0.09, "of_which_the_change_from_the_perfect_film_eV": 0.07, "shift_with_the_hole_eV": {"r²SCAN": 0.38, "LAK": 0.47, "HSE06": 0.33}}, {"line": "Ga 2p of atom 13", "is": "a metal with a share of the trapped electrons", "neighbours": "O at 1.87, 2.02 and 2.03 Å; nearest metal Zn at 2.43 Å", "from_the_defect_Å": 2.48, "in_the_perfect_film": "O at 1.80, 1.83, 1.85 and 1.93 Å; nearest metal Zn at 2.78 Å", "moved_from_there_Å": 0.58, "s_electrons_gained_in_r²SCAN": 0.17, "initial-state_shift_in_r²SCAN_eV": -0.02, "of_which_the_change_from_the_perfect_film_eV": -0.24, "shift_with_the_hole_eV": {"r²SCAN": -0.6, "LAK": -0.57, "HSE06": -0.65}}], "other_atoms_within_4_Å": {"columns": "the atom (and its neighbours), its distance from the defect in Å, its initial-state shift in r²SCAN, and the change in that from the perfect film, in eV", "rows": ["O 90 (InGaZn) 1.61 -0.09 0.44", "Zn 49 (5 O, was 4 O) 2.55 -0.47 -0.73", "Zn 68 (5 O) 2.56 -0.20 0.12", "Ga 40 (5 O) 2.68 -0.16 0.14", "O 141 (GaZn3) 2.69 -0.67 -0.31", "In 2 (6 O) 2.87 -0.04 0.19", "Ga 32 (5 O, was 4 O) 2.87 -0.32 -0.26", "O 148 (In2Ga2) 3.17 -0.14 0.08", "Zn 57 (3 O, was 4 O) 3.22 0.23 0.42", "O 167 (GaZn3) 3.22 0.00 -0.01", "O 137 (InGa2Zn, was InGaZn) 3.24 0.05 -0.05", "O 105 (Ga2Zn) 3.27 -0.39 -0.51", "O 142 (Ga2Zn) 3.36 -0.02 -0.86", "O 116 (InGaZn, was InGaZn2) 3.40 -0.20 0.11", "O 109 (In3Zn) 3.64 -0.14 0.09", "Ga 28 (4 O) 3.64 0.26 0.19", "Zn 64 (5 O) 3.74 0.01 -0.06", "O 127 (InGaZn2) 3.79 -0.23 -0.13", "O 85 (In2Zn) 3.81 -0.80 -0.28", "O 128 (Ga2Zn) 3.82 -0.51 0.02", "O 81 (Ga2Zn2, was GaZn2) 3.88 0.83 0.53", "O 121 (Ga2Zn) 3.91 -0.27 -0.02", "In 0 (6 O) 3.93 0.32 0.09"]}, "initial-state_shifts_in_r²SCAN_of_the_cell's_95_O_other_than_a_hydroxyl's": {"mean_change_from_the_perfect_film_of_the_14_within_4_Å_eV": -0.07, "greatest_eV": {"here": 0.83, "at_the_same_sites_in_the_perfect_film": 0.85}, "number_over_+0.8_eV": {"here": 1, "at_the_same_sites_in_the_perfect_film": 1}}, "rough_addition_to_the_shifts_beside_the_defect_if_it_were_alone,_with_no_background_or_free_carriers,_as_a_point_charge_in_the_film's_calculated_static_permittivity_eV": -0.23, "mean_seconds_for_one_hole_on_16_vCPUs,_with_the_last_two_starting_from_r²SCAN's_orbitals": {"the start in PBEsol": 236, "r²SCAN": 366, "LAK": 348, "HSE06": 2737}, "run_times": ["r²SCAN ground state, with core levels and field gradients, in VASP, 2 runs (168 to 169 atoms): 833 to 1,169 s each on 16 vCPUs (AMD EPYC).", "single points with a core hole in r²SCAN, then LAK, then HSE06, in VASP, 2 runs (169 atoms): 2,766 to 4,609 s each on 16 vCPUs (AMD EPYC).", "LAK ground state, with core levels and field gradients, in VASP (169 atoms): 834 s on 16 vCPUs (AMD EPYC).", "HSE06 ground state, with core levels and field gradients, in VASP (169 atoms): 3,109 s on 16 vCPUs (Intel Xeon)."]}